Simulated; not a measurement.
{"formula": "CuAu3Ga", "space_group": "P-1", "property": "orbital make-up of the electronic states", "method": {"name": "r²SCAN, with Löwdin's projections of the states", "program": "our DFT code", "known_error": "In our tests on 61 crystals, our DFT code and VASP agreed within 0.05 eV on a centre and 1 point on a share nine times in ten, but another choice of orbitals often changes a share by 10 to 60% of itself, and typically moves a centre by 0.1 eV, or by 0.3 for an early metal's d and 0.7 for a metal's p."}, "notes": ["Our DFT code projects the states on free atoms' orbitals, made orthogonal by Löwdin's method, and our own script averages over energy, so counts and shares are approximate.", "A shell's centre is the mean energy of the middle 80% of its filled states, over all its element's atoms, and its marks are the means around their 10% and 90% points. Its count includes its share of the bonds, so a formally empty shell has one too.", "Energies are from the Fermi level, and states are counted down to −12 eV, or −17 for Ga 4s and Ga 4p. A shell may have gaps between its marks, so its centre is a mean and needn't be a level. Weight in a distant band can pull a mark far out, and the centre too.", "Densities of states are of both spins, and are converged to about 5%, except beside narrow peaks and in dips. Those at the Fermi level are averaged over about 0.1 eV, so beside a steep edge they take in its tail.", "The rest of the states lies in shells that aren't named, such as most elements' outer s, or in no orbital, as between the atoms. Most metals' empty p shells aren't projected on, so their neighbours' counts and shares take in part of that weight.", "These states are calculated without spin–orbit coupling, which would split Au 5d."], "structure": {"cell": {"a": 4.618, "b": 4.607, "c": 7.886, "alpha": 72.81, "beta": 88.56, "gamma": 82.2}, "sites": [["Cu", "2i", 0.2128, 0.1951, 0.1962], ["Au", "2i", 0.2645, 0.5932, 0.3777], ["Au", "2i", 0.2627, 0.9759, 0.6163], ["Au", "2i", 0.285, 0.7882, 0.9977], ["Ga", "2i", 0.2212, 0.39, 0.8036]], "relaxed_in": "r²SCAN", "starting_structure": "a calculated one from the Alexandria database"}, "values": {"filled_shells": {"Cu 3d": {"electrons_per_atom": 9.8, "centre_eV": -2.72, "lower_mark_eV": -4.5, "upper_mark_eV": -2.0}, "Au 5d": {"electrons_per_atom": 9.7, "centre_eV": -4.93, "lower_mark_eV": -6.7, "upper_mark_eV": -2.8}, "Ga 4s": {"electrons_per_atom": 1.4, "centre_eV": -7.18, "lower_mark_eV": -9.9, "upper_mark_eV": -1.2}, "Ga 4p": {"electrons_per_atom": 2.6, "centre_eV": -4.37, "lower_mark_eV": -7.7, "upper_mark_eV": -0.7}}, "states_at_the_fermi_level_per_eV_per_atom": 0.29, "mean_states_per_eV_per_atom_in_ranges_from_the_fermi_level": {"−1.5 to 0 eV": 0.32, "−0.3 to 0 eV": 0.29, "0 to 0.3 eV": 0.28, "0 to 1.5 eV": 0.25}, "shares_at_the_fermi_level_percent": {"Ga 4p": 28, "Au 5d": 20, "Ga 4s": 9, "Cu 3d": 7, "the rest": 36}, "states_at_the_fermi_level_per_eV_per_atom_of_its_element": {"Cu 3d": 0.11, "Au 5d": 0.095, "Ga 4s": 0.13, "Ga 4p": 0.4}}, "ground_state": {"method": "r²SCAN", "program": "our DFT code", "energy_above_hull_meV_per_atom": 36, "magnetic_order": "none"}, "notes_on_the_results": {"notes": ["Within 1.5 eV of the Fermi level the density of states, per eV and atom and averaged over about 0.1 eV, is highest (0.41) at the lower end of that range. Within 1.5 eV of the Fermi level it is lowest (0.23) at +0.90 eV."]}, "run_times": {"this_property": ["Our DFT code, r²SCAN single point with density of states (10 atoms, 320 k-points, 1,890-point k-mesh for the density of states): 66 s on 16 vCPUs (AMD EPYC)."]}}